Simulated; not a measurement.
{"formula": "La6Ir3In", "space_group": "P2_1/m", "property": "orbital make-up of the electronic states", "method": {"name": "r²SCAN, with Löwdin's projections of the states", "program": "our DFT code", "known_error": "In our tests on 61 crystals, our DFT code and VASP agreed within 0.05 eV on a centre and 1 point on a share nine times in ten, but another choice of orbitals often changes a share by 10 to 60% of itself, and typically moves a centre by 0.1 eV, or by 0.3 for an early metal's d and 0.7 for a metal's p."}, "notes": ["Our DFT code projects the states on free atoms' orbitals, made orthogonal by Löwdin's method, and our own script averages over energy, so counts and shares are approximate.", "A shell's centre is the mean energy of the middle 80% of its filled states, over all its element's atoms, and its marks are the means around their 10% and 90% points. Its count includes its share of the bonds, so a formally empty shell has one too.", "Energies are from the Fermi level, and states are counted down to −12 eV, or −17 for La 5d, In 5s and In 5p. A shell may have gaps between its marks, so its centre is a mean and needn't be a level. Weight in a distant band can pull a mark far out, and the centre too.", "Densities of states are of both spins, and are converged to about 5%, except beside narrow peaks and in dips. Those at the Fermi level are averaged over about 0.1 eV, so beside a steep edge they take in its tail.", "The rest of the states lies in shells that aren't named, such as most elements' outer s, or in no orbital, as between the atoms. Most metals' empty p shells aren't projected on, so their neighbours' counts and shares take in part of that weight.", "The d shell of La is wide enough to take in part of the neighbours' states, so its weight in the filled states and at the Fermi level can be too high.", "The f shell of La is empty in the free atom, so its count is mixed in from other states, and its weight in the filled states and at the Fermi level depends much on the projection.", "These states are calculated without spin–orbit coupling, which would split In 5p and Ir 5d."], "values": {"filled_shells": {"La 5d": {"electrons_per_atom": 2.1, "centre_eV": -2.2, "lower_mark_eV": -3.7, "upper_mark_eV": -0.3}, "La 4f": {"electrons_per_atom": 0.2, "centre_eV": -2.18, "lower_mark_eV": -3.3, "upper_mark_eV": -0.3}, "Ir 5d": {"electrons_per_atom": 8.0, "centre_eV": -2.71, "lower_mark_eV": -3.4, "upper_mark_eV": -2.2}, "In 5s": {"electrons_per_atom": 1.3, "centre_eV": -5.2, "lower_mark_eV": -5.7, "upper_mark_eV": -3.4}, "In 5p": {"electrons_per_atom": 2.2, "centre_eV": -1.0, "lower_mark_eV": -2.5, "upper_mark_eV": -0.2}}, "states_at_the_fermi_level_per_eV_per_atom": 0.62, "mean_states_per_eV_per_atom_in_ranges_from_the_fermi_level": {"−1.5 to 0 eV": 0.6, "−0.3 to 0 eV": 0.65, "0 to 0.3 eV": 0.86, "0 to 1.5 eV": 1.14}, "shares_at_the_fermi_level_percent": {"La 5d": 62, "In 5p": 10, "La 4f": 6, "Ir 5d": 5, "the rest": 17}, "states_at_the_fermi_level_per_eV_per_atom_of_its_element": {"La 5d": 0.65, "La 4f": 0.061, "Ir 5d": 0.095, "In 5s": 0.022, "In 5p": 0.65}}, "structure": {"cell": {"a": 12.146, "b": 4.246, "c": 12.6, "beta": 107.75}, "sites": [["La", "2e", 0.0296, 0.25, 0.3927], ["La", "2e", 0.1068, 0.25, 0.947], ["La", "2e", 0.3525, 0.25, 0.5326], ["La", "2e", 0.5782, 0.25, 0.9166], ["La", "2e", 0.7133, 0.25, 0.2348], ["La", "2e", 0.7947, 0.25, 0.7426], ["Ir", "2e", 0.0424, 0.25, 0.1635], ["Ir", "2e", 0.3413, 0.25, 0.9178], ["Ir", "2e", 0.8195, 0.25, 0.5059], ["In", "2e", 0.4485, 0.25, 0.3022]], "relaxed_in": "r²SCAN", "starting_structure": "a calculated one from the Alexandria database"}, "ground_state": {"method": "r²SCAN", "program": "our DFT code", "energy_above_hull_meV_per_atom": 15, "magnetic_order": "none"}, "notes_on_the_results": {"notes": ["Within 1.5 eV of the Fermi level the density of states, per eV and atom and averaged over about 0.1 eV, is highest (1.46) at the upper end of that range. Within 1.5 eV of the Fermi level it is lowest (0.44) at the lower end of that range."]}, "run_times": {"this_property": ["Our DFT code, r²SCAN single point with density of states (20 atoms, 81 k-points, 576-point k-mesh for the density of states): 5.8 min on 16 vCPUs (Intel Xeon)."]}}